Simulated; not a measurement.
{"formula": "NaPuO3", "space_group": "Pnma", "property": "magnetic ordering temperature, exchange couplings and magnons", "method": {"name": "r²SCAN+U (U = 1 eV on Pu) fit to collinear orders' energies, with a classical Monte Carlo", "program": "The DFT code and UppASD 6.0.2", "known_error": "Our tests had too few crystals with such spins to give its error."}, "notes": ["The couplings are from the energies of collinear orders, with the relaxed crystal held. 20 runs were made, in cells of up to 40 atoms. The k-meshes have 32 to 72 points.", "The Curie–Weiss temperature is much rougher than an ordering temperature, and can have the wrong sign where couplings compete.", "With the same couplings, quantum spins S would have mean-field and Curie–Weiss temperatures (S + 1)/S times as large as these classical ones.", "With a U the couplings and magnons may still be too strong. Classical spins order too low, which can hide that in the temperature.", "The remaining notes are on the crystal's structure and ground state.", "r²SCAN+U can choose the wrong magnetic order, or give one to a crystal that really has none."], "caution": "The crystal's structure or ground state is in some doubt; see the notes after the results.", "structure": {"cell": {"a": 5.85, "b": 8.197, "c": 5.723}, "sites": [["Na", "4c", 0.0383, 0.25, 0.4905], ["Pu", "4a", 0, 0, 0], ["O", "4c", 0.4579, 0.25, 0.601], ["O", "8d", 0.2066, 0.5554, 0.6931]], "relaxed_in": "r²SCAN+U (U = 1 eV on Pu)", "starting_structure": "a calculated one from the Open Quantum Materials Database"}, "values": {"curie_temperature_K": null}, "ground_state": {"method": "r²SCAN+U", "program": "dft", "energy_above_hull_meV_per_atom": 70, "magnetic_order": "ferromagnetic"}, "notes_on_the_results": {"notes": ["Because of the f moments of Pu, none of the figures below is given as a value.", "They are fitted to E = −Σ J e·e over pairs of unit vectors, so a positive J favours parallel spins. There are 10 couplings, out to 8.2 Å, which take in those of longer bonds. Of the couplings, 3 are too small to tell from none, and taken as none. The fit has no separate term for one bond within that reach, at 8.18 Å, so its coupling is either missing or taken in by others. The fit misses the energies by 0.07 meV per spin, where those energies span 22 meV per spin. The spins are Pu 3.0 μB, by the orders' net moments. Spin–orbit coupling is left out, and the functional describes the f moments of Pu badly, so what follows may be far from the truth.", "The chief couplings in meV, each with the first atom's number of such neighbours: Pu–Pu +5.45 (2 at 4.09 Å), +2.73 (4 at 4.09 Å), +0.20 (2 at 5.72 Å), +0.45 (4 at 5.79 Å), +0.43 (4 at 5.79 Å), +0.47 (2 at 8.19 Å), +0.34 (2 at 8.19 Å).", "All of one atom's couplings add up to: Pu +27.4 meV.", "In the model this order is stable against every small turn, so no spiral, canting or other order lies lower.", "In a classical Monte Carlo (UppASD) it orders at 81 K, against 106 K in mean field. The Curie–Weiss temperature is +106 K for these classical spins.", "Magnons, by UppASD's linear spin-wave theory without anisotropy: their band is 29 meV wide, and the stiffness D of ħω = Dq² is 65 meV Å², the geometric mean of three principal values that run from 52 to 96. That is an exchange stiffness A of 1.1 pJ/m.", "The remaining notes are on the crystal's structure and ground state.", "The ground state's moments on plutonium are the spins alone, without the orbital moments that spin–orbit coupling brings. The real moments on plutonium, and their order, may be quite different, or they may vanish.", "The gap depends on the magnetic order: on the k-points of the final runs in r²SCAN+U, an order with opposed spins at +7.1 meV per Pu has a gap about 0.5 eV wider than the given order's."]}, "run_times": {"this_property": ["r²SCAN+U single point, 19 runs (spin-polarised): from 39 s (20 atoms, 72 k-points) to 5.5 min (40 atoms, 32 k-points) on 16 vCPUs, summing to 47 min.", "r²SCAN+U single point (20 atoms, 72 k-points, spin-polarised): 3.3 min on 4 vCPUs (Intel Xeon).", "UppASD, classical Heisenberg Monte Carlo temperature scan with the model's ground state and spin waves (4 spins and 40 couplings per cell, supercells of some thousands of spins): 22 s on 16 vCPUs (AMD EPYC).", "Together these used 13 vCPU-hours."]}}